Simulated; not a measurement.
{"formula": "SrCu3O4", "space_group": "P4/mmm", "property": "magnetic ground state among collinear orders", "method": {"name": "r²SCAN", "program": "dft", "known_error": "On oxides and halides that come out as metals without a U in our tests, it told rightly whether a magnet has a net moment or is an antiferromagnet in 25 of 44, and gave moments to 32 of 38 that have no magnetic order. Its competing phases and elements may have used one too. Put on one zero, their energies agreed within 0.13 meV per atom in nine of ten, but about one magnetic run in fifty ended in another state."}, "notes": ["The moments are spins alone, and a site's is that within a sphere whose radius is about 0.4 of its atom's shortest bond.", "A label such as Cu1 counts that element's sites, in the structure's order.", "Without a U, r²SCAN can turn an insulating oxide or halide with moments into a metal.", "r²SCAN can give a metal moments that are too large, or that the real one lacks, and can choose the wrong order."], "caution": "Some of these results are doubtful; see the notes after them.", "structure": {"cell": {"a": 5.461, "c": 3.56}, "sites": [["Sr", "1a", 0, 0, 0], ["Cu", "1d", 0.5, 0.5, 0.5], ["Cu", "2e", 0, 0.5, 0.5], ["O", "4k", 0.2509, 0.2509, 0.5]], "relaxed_in": "r²SCAN", "starting_structure": "a calculated one from the Open Quantum Materials Database"}, "values": {"magnetic_order": "antiferromagnetic", "kind_of_order_is_decided_in_this_method": false, "net_moment_μB_per_formula_unit": 0.0, "site_moments_μB": {"Cu1": [0.63, -0.63], "Cu2": [0.48, -0.48], "O": [0.08, -0.08]}, "list_of_orders": [{"order": "spins opposed in half of the Cu1–Cu2 pairs at 2.73 Å, none of the Cu1–Cu1 pairs at 3.56 Å and all of the Cu2–Cu2 pairs at 3.86 Å", "energy_meV_per_magnetic_atom": -41}, {"order": "the ground state's order (spins opposed in half of the Cu1–Cu2 pairs at 2.73 Å, all of the Cu1–Cu1 pairs at 3.56 Å and all of the Cu2–Cu2 pairs at 3.86 Å)", "energy_meV_per_magnetic_atom": -35}, {"order": "spins opposed in all of the Cu1–Cu1 pairs at 3.56 Å (0.6 μB on only 1/3 of the Cu)", "energy_meV_per_magnetic_atom": -0.7}, {"order": "parallel spins (0.6 μB on only 1/3 of the Cu)", "energy_meV_per_magnetic_atom": 0}]}, "ground_state": {"method": "r²SCAN", "program": "dft", "energy_above_hull_meV_per_atom": 38}, "notes_on_the_results": {"notes": ["By their coarse meshes of k-points, the list's energies can be several meV off.", "Another structure of this formula, one built by analogy in space group Cmmm, lies 11 meV per atom below the crystal.", "The magnetic order is undecided, since the lowest states are too close to rank with confidence. One of them has a net moment of 0.9 μB per formula unit, and the values are for another. Spins are opposed in half of the Cu1–Cu2 pairs at 2.73 Å and in all of the Cu1–Cu1 pairs at 3.56 Å. The pairs that O bridges at over 140° are Cu–O–Cu at 3.86 Å (180°), all opposed.", "This is the lowest state found from nine collinear starts. The list's distances and energies, per Cu, are from rougher runs with fewer k-points, on the structure relaxed from parallel spins. With the two compared states relaxed and with the full k-points, this state lies 41 meV per Cu below parallel spins. The order that is lowest in the list ends 0.4 meV per Cu above this one. The list leaves out further states, from +9.2 up."]}}